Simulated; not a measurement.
{"formula": "In3AlAs4", "space_group": "P-43m", "property": "a dopant's or impurity's charge states, levels and formation energy", "of": {"defect": "P on In's site"}, "series": ["Guests on In's site in In3AlAs4 (P-43m)", "P on In's site in different crystals"], "results": {"r²SCAN+rVV10": {"method": {"name": "r²SCAN+rVV10 supercell at one k-point, searched from several starting structures in PBEsol, corrected for its size, and set against HSE06's band edges, with the energies of the states that are stable or nearly so from a larger supercell of 96 atoms at four k-points", "program": "VASP 6.6.1 for the supercells and the alignment of the band edges, and our DFT code for the host's permittivities, gap in HSE06 and competing phases, with our own scripts for the search, the relaxations and the size correction", "known_error": "As it's run here, against 16 measured levels of s and p elements on a site (12 in Si or Ge), this method was 0.09 eV off on average, or 7% of the gap (34% at worst), where guessing mid-gap is 31% off. That passed our mark. It gave no value for 2 more. The tests of the method as it's run here weren't blind: the calculation, and our rules for which values count, were refined after results on those cases had been seen, though nothing was fitted to them. Formation energies were checked only for 8 interstitial 3d metals in Si, and were 0.43 eV (16%) from measured ones on average, and mostly too low.", "formation_energies": "They are VASP's, all lowered by 0.01 eV, which is our DFT code's difference from it on single points at a charge of +2, each with its own elements. That is because VASP's PAW files here are lighter."}, "values": {"host_band_gap_in_HSE06_eV": 1.04, "stable_charges": [2, 1, 0], "transition_levels": [{"charges": "+2/+1", "above_valence_band_eV": 0.58, "below_conduction_band_eV": 0.46}, {"charges": "+1/0", "above_valence_band_eV": 0.87, "below_conduction_band_eV": 0.17}], "formation_energy_with_fermi_level_at_valence_band_top_eV": {"+2": 0.7, "+1": 1.28, "0": 2.15, "-1": 3.61}, "formation_energy_with_fermi_level_in_mid_gap_eV": 1.74, "growth_for_these_energies": {"favours_the_defect": "most", "chemical_potentials_from_elements_at_0_K_eV": {"P": -0.24, "In": -0.72}, "in_equilibrium_with": ["the phases into which the crystal would decompose, in its place", "elemental As", "solid InAs from the Materials Project", "solid AlAs from the Materials Project", "solid AlP from the Materials Project"]}, "unpaired_electrons": {"+2": 0, "+1": 1, "0": 0}, "capture_of_a_carrier": {"check_of_the_relaxation_energy": {"method": "r²SCAN+rVV10 in VASP, on its own structures, corrected for each cell's size", "in_the_first_supercell_at_one_k_point_eV": 0.19, "in_96_atoms_with_four_k_points_eV": 0.2}, "charge_before": 1, "captures": "hole", "zero_phonon_line_eV": 0.58, "relaxation_energy_eV": 0.19, "mean_phonon_energy_meV": 24, "huang_rhys_factor": 8.0, "classical_barrier_to_nonradiative_capture_eV": 0.2, "emission_peak_if_radiative_eV": 0.39, "emission_width_at_300_K_eV": 0.24}}, "bader_charges": {"method": "Bader's partition of r²SCAN+rVV10's density in our DFT code, on VASP's structures and spins, in units of e. They are usually much smaller than formal charges.", "by_the_cell's_charge": {"+2": {"guest": -0.09, "atom_that_it_replaces": 0.84, "nearest_neighbours": [{"element": "As", "count": 4, "mean_charge": -0.71, "in_the_perfect_crystal": -1.15}]}, "+1": {"guest": 0.0, "atom_that_it_replaces": 0.84, "nearest_neighbours": [{"element": "As", "count": 4, "mean_charge": -0.83, "in_the_perfect_crystal": -1.15}]}, "0": {"guest": 0.07, "atom_that_it_replaces": 0.84, "nearest_neighbours": [{"element": "As", "count": 4, "mean_charge": -0.95, "in_the_perfect_crystal": -1.15}]}}}, "second_code": {"method": "Our DFT code repeated the stable states in r²SCAN+rVV10 as single points on VASP's structures and spins, with its own PAW files and its own energies of the elements. It then searched each for a lower electronic state, with the spin free and the atoms held. The structures, the band edges, any change in a larger supercell and any hydrogen-like estimate are taken from the first calculation, so those aren't checked.", "levels_above_valence_band": {"(+2/+1)": {"VASP_eV": 0.58, "dft_eV": 0.59, "difference_as_percent_of_the_gap": 1.1}, "(+1/0)": {"VASP_eV": 0.87, "dft_eV": 0.88, "difference_as_percent_of_the_gap": 1.0}}, "formation_energy_from_the_elements_in_mid_gap": {"VASP_eV": 2.23, "dft_eV": 2.22, "difference_as_percent": -0.7}, "search_by_charge": {"+2": "It found no state more than 0.05 eV lower.", "+1": "It found no state more than 0.05 eV lower.", "0": "It found no state more than 0.05 eV lower."}}, "g0w0": {"method": "Our DFT code ran G₀W₀ from r²SCAN, without spin–orbit coupling, on the host's own cell, with a k-mesh of 3×3×3, and on the defect's closed shells, with the supercell's 48 sites and one k-point. A closed shell's quasiparticle gives the level with the atoms held, and our own code corrects that for the cell's size, taking its charge as a point. VASP's energy of the relaxation that follows is added where an electron leaves, and subtracted where one arrives. A level that takes several electrons at once is the mean of its steps. These levels weren't converged in the cell's size or checked against measurements, and a d or f level can depend strongly on the functional from which G₀W₀ starts.", "host's_gap_eV": 1.07, "levels": {"(+2/+1)": {"r²SCAN+rVV10's_level_as_percent_of_HSE06's_gap": 56, "G₀W₀'s_level_above_its_valence_band_eV": 0.72, "as_percent_of_its_gap": 67, "steps": [{"from_charge": 2, "to_charge": 1, "G₀W₀'s_level_with_the_atoms_held_eV": 1.0, "r²SCAN+rVV10's_relaxation_energy_eV": 0.21, "change_in_a_larger_supercell_eV": -0.07}]}, "(+1/0)": {"r²SCAN+rVV10's_level_as_percent_of_HSE06's_gap": 84, "G₀W₀'s_level_above_its_valence_band_eV": 0.93, "as_percent_of_its_gap": 87, "steps": [{"from_charge": 0, "to_charge": 1, "G₀W₀'s_level_with_the_atoms_held_eV": 0.84, "r²SCAN+rVV10's_relaxation_energy_eV": 0.14, "change_in_a_larger_supercell_eV": -0.06}]}}}}, "HSE06": {"method": {"name": "HSE06 supercell at one k-point, with the atoms relaxed from where r²SCAN+rVV10 left them after a search in PBEsol, and corrected for its size, with r²SCAN+rVV10's changes of energy in a larger supercell of 96 atoms at four k-points", "program": "Our DFT code, after the semilocal runs in VASP 6.6.1, with our own scripts for the search, the relaxations and the size correction", "known_error": "As it's run here, against 18 measured levels of s and p elements on a site (13 in Si or Ge), this method was 0.08 eV off on average, or 9% of the gap (36% at worst), and mostly too high, where guessing mid-gap is 32% off. That passed our mark. The tests of the method as it's run here weren't blind: the calculation, and our rules for which values count, were refined after results on those cases had been seen, though nothing was fitted to them."}, "values": {"host_band_gap_eV": 1.04, "stable_charges": [2, 1, 0], "transition_levels": [{"charges": "+2/+1", "above_valence_band_eV": 0.7, "below_conduction_band_eV": 0.34}, {"charges": "+1/0", "above_valence_band_eV": 0.95, "below_conduction_band_eV": 0.09}], "capture_of_a_carrier": {"check_of_the_relaxation_energy": {"method": "r²SCAN+rVV10 in VASP, on its own structures, corrected for each cell's size", "in_the_first_supercell_at_one_k_point_eV": 0.19, "in_96_atoms_with_four_k_points_eV": 0.2}, "charge_before": 1, "captures": "hole", "zero_phonon_line_eV": 0.7, "relaxation_energy_eV": 0.23, "mean_phonon_energy_meV": 24, "huang_rhys_factor": 9.6, "classical_barrier_to_nonradiative_capture_eV": 0.23, "emission_peak_if_radiative_eV": 0.47, "emission_width_at_300_K_eV": 0.27}}}, "DD-RSH-CAM": {"method": {"name": "DD-RSH-CAM supercell at one k-point, with the atoms relaxed from where r²SCAN+rVV10 left them after a search in PBEsol, and corrected for its size, with r²SCAN+rVV10's changes of energy in a larger supercell of 96 atoms at four k-points", "program": "Our DFT code, after the semilocal runs in VASP 6.6.1, with our own scripts for the search, the relaxations and the size correction", "known_error": "As it's run here, against 16 measured levels of s and p elements on a site (13 in Si or Ge), this method was 0.10 eV off on average, or 10% of the gap (42% at worst), and mostly too high, where guessing mid-gap is 31% off. That passed our mark. It gave no value for 2 more. The tests of the method as it's run here weren't blind: the calculation, and our rules for which values count, were refined after results on those cases had been seen, though nothing was fitted to them."}, "values": {"host_band_gap_eV": 1.15, "stable_charges": [2, 1, 0], "transition_levels": [{"charges": "+2/+1", "above_valence_band_eV": 0.71, "below_conduction_band_eV": 0.45}, {"charges": "+1/0", "above_valence_band_eV": 0.97, "below_conduction_band_eV": 0.19}]}}}, "formation_energy_from_the_elements_in_mid_gap": {"about": "The guest comes from its element at 0 K, and any atom that it replaces returns to its own, so no compound limits their chemical potentials. The Fermi level is in the middle of HSE06's gap, and each method has its own lowest charge there. The elements have r²SCAN's structures and magnetic orders in each method, but for weak moments and moves worth under 0.05 eV, and any change that r²SCAN found in a larger supercell is added in each. Unless it's noted otherwise, the r²SCAN and rev-vdW-DF2 values are VASP's, shifted by our DFT code's difference from it on single points in r²SCAN. The HSE06 value comes from the same code and supercells as its levels, with no dispersion forces. The rev-vdW-DF2 value comes from single points in VASP on r²SCAN's structures and spins, at each charge within 0.5 eV of the lowest in r²SCAN. HSE06's and rev-vdW-DF2's formation energies haven't been checked against measurements.", "r²SCAN+rVV10": {"program": "VASP, shifted towards our DFT code", "charge": 2, "energy_eV": 2.22}, "HSE06": {"program": "our DFT code", "charge": 2, "energy_eV": 2.08, "by_charge_with_fermi_level_at_valence_band_top_eV": {"+2": 1.04, "+1": 1.74, "0": 2.69}}, "rev-vdW-DF2": {"program": "VASP, shifted towards our DFT code", "charge": 2, "energy_eV": 1.64}, "agreement": {"on_the_sign": "they agree", "spread_eV": 0.58, "spread_as_percent_of_the_mean_size": 29}}, "explaining_quantities": {"about": "These are for the first supercell, and the charges that came out stable, except those whose energy is only an estimate. Each functional relaxes from the last one's structure, and stops once it's predicted to gain under 8 meV more (16 in r²SCAN, after its first step), so distances may be a few hundredths of an Å off its own minimum, or still the last one's. One k-point can split bonds that should be equal, by as much as 6% for a soft centre in a narrow gap, and so a splitting of that size doesn't show a real distortion. A guest's move off its site may be false too. Orbitals are Kohn–Sham ones at the supercell's one k-point, which misses the band edges, and count from that functional's own valence-band top with no correction for the cell's charge, so they aren't transition levels. The nearest atoms needn't all be bonded.", "host_band_edges_on_r²SCAN+rVV10's_structure_with_the_mean_potentials_aligned": {"r²SCAN+rVV10": {"valence_band_top_eV": 0.0, "conduction_band_bottom_eV": 0.74}, "HSE06": {"valence_band_top_eV": -0.17, "conduction_band_bottom_eV": 0.87}}, "host_static_permittivity_in_r²SCAN_principal_values": [13.6, 13.6, 13.6], "r²SCAN+rVV10": {"moments_and_shares": "within VASP's atomic spheres", "nearest_atoms_of_the_replaced_atom_Å": {"As": [2.62, 2.62, 2.62, 2.63]}, "by_charge": {"+2": {"no_atom_moved_in_this_functional": true, "nearest_atoms_Å": {"As": [2.38, 2.38, 2.38, 2.39]}, "guest_off_its_site_Å": 0.01, "largest_move_of_a_host_atom_Å": 0.25, "the_cell's_moment_μB": 0, "highest_filled_orbital": {"eV": -0.53, "percent_on_the_guest": 0}, "lowest_empty_orbital": {"eV": 0.92, "percent_on_the_guest": 20}}, "+1": {"nearest_atoms_Å": {"As": [2.44, 2.46, 2.48, 2.48]}, "guest_off_its_site_Å": 0.01, "largest_move_of_a_host_atom_Å": 0.19, "the_cell's_moment_μB": 1, "moment_on_the_guest_μB": 0.1, "highest_filled_orbital": {"eV": 0.64, "percent_on_the_guest": 19}, "lowest_empty_orbital": {"eV": 0.99, "percent_on_the_guest": 18}}, "0": {"nearest_atoms_Å": {"As": [2.53, 2.53, 2.54, 2.55]}, "guest_off_its_site_Å": 0.01, "largest_move_of_a_host_atom_Å": 0.1, "the_cell's_moment_μB": 0, "highest_filled_orbital": {"eV": 0.77, "percent_on_the_guest": 17}, "lowest_empty_orbital": {"eV": 1.62, "percent_on_the_guest": 25}}}}, "HSE06": {"moments_and_shares": "Hirshfeld's and Voronoi's, in our DFT code", "nearest_atoms_of_the_replaced_atom_Å": {"As": [2.62, 2.62, 2.62, 2.63]}, "by_charge": {"+2": {"nearest_atoms_Å": {"As": [2.38, 2.38, 2.38, 2.39]}, "guest_off_its_site_Å": 0.02, "largest_move_of_a_host_atom_Å": 0.26, "the_cell's_moment_μB": 0, "highest_filled_orbital": {"eV": -0.58, "percent_on_the_guest": 0}, "lowest_empty_orbital": {"eV": 1.35, "percent_on_the_guest": 12}}, "+1": {"no_atom_moved_in_this_functional": true, "nearest_atoms_Å": {"As": [2.44, 2.46, 2.48, 2.48]}, "guest_off_its_site_Å": 0.01, "largest_move_of_a_host_atom_Å": 0.19, "the_cell's_moment_μB": 1, "moment_on_the_guest_μB": 0.1, "highest_filled_orbital": {"eV": 0.76, "percent_on_the_guest": 12}, "lowest_empty_orbital": {"eV": 1.36, "percent_on_the_guest": 12}}, "0": {"no_atom_moved_in_this_functional": true, "nearest_atoms_Å": {"As": [2.53, 2.53, 2.54, 2.55]}, "guest_off_its_site_Å": 0.01, "largest_move_of_a_host_atom_Å": 0.1, "the_cell's_moment_μB": 0, "highest_filled_orbital": {"eV": 0.85, "percent_on_the_guest": 12}, "lowest_empty_orbital": {"eV": 1.98, "percent_on_the_guest": 22}}}}, "DD-RSH-CAM": {"moments_and_shares": "Hirshfeld's and Voronoi's, in our DFT code", "nearest_atoms_of_the_replaced_atom_Å": {"As": [2.62, 2.62, 2.62, 2.63]}, "by_charge": {"+2": {"nearest_atoms_Å": {"As": [2.37, 2.38, 2.38, 2.38]}, "guest_off_its_site_Å": 0.02, "largest_move_of_a_host_atom_Å": 0.26, "the_cell's_moment_μB": 0, "highest_filled_orbital": {"eV": -0.57, "percent_on_the_guest": 0}, "lowest_empty_orbital": {"eV": 1.38, "percent_on_the_guest": 12}}, "+1": {"no_atom_moved_in_this_functional": true, "nearest_atoms_Å": {"As": [2.44, 2.46, 2.48, 2.48]}, "guest_off_its_site_Å": 0.01, "largest_move_of_a_host_atom_Å": 0.19, "the_cell's_moment_μB": 1, "moment_on_the_guest_μB": 0.1, "highest_filled_orbital": {"eV": 0.73, "percent_on_the_guest": 12}, "lowest_empty_orbital": {"eV": 1.39, "percent_on_the_guest": 11}}, "0": {"no_atom_moved_in_this_functional": true, "nearest_atoms_Å": {"As": [2.53, 2.53, 2.54, 2.55]}, "guest_off_its_site_Å": 0.01, "largest_move_of_a_host_atom_Å": 0.1, "the_cell's_moment_μB": 0, "highest_filled_orbital": {"eV": 0.82, "percent_on_the_guest": 11}, "lowest_empty_orbital": {"eV": 2.03, "percent_on_the_guest": 22}}}}}, "structure": {"host": {"relaxed_in": "r²SCAN+rVV10", "relaxed_by": "our DFT code", "cell": {"a": 5.973}, "sites": [["In", "3c", 0, 0.5, 0.5], ["Al", "1a", 0, 0, 0], ["As", "4e", 0.2392, 0.2392, 0.2392]], "starting_structure": "an ordered model of a disordered alloy, made by putting other elements into a structure from the Materials Project or the Crystallography Open Database and relaxing it with the learned potential PET-OMat"}, "defect_in_r²SCAN+rVV10": {"supercell_vectors_Å": [[-5.973, -5.973, 5.973], [-5.973, 5.973, 5.973], [-5.973, 0.0, -11.945]], "the_16_nearest_atoms_from_the_guest_by_charge_Å": {"+2": [["As", -1.33, -1.39, 1.4], ["As", -1.33, 1.39, -1.4], ["As", 1.34, 1.4, 1.39], ["As", 1.34, -1.39, -1.4], ["Al", 0.09, -2.91, 2.91], ["Al", -0.09, -2.92, -2.92], ["Al", -0.06, 2.92, 2.94], ["Al", 0.07, 2.92, -2.95], ["In", -2.98, -2.95, -0.08], ["In", -2.99, 2.94, 0.07], ["In", 2.99, -2.94, 0.07], ["In", 3.0, 2.94, -0.08], ["In", 3.0, -0.08, 2.95], ["In", -2.99, -0.08, -2.96], ["In", -2.98, 0.07, 2.98], ["In", 2.98, 0.06, -2.99]], "+1": [["As", -1.35, -1.44, 1.44], ["As", -1.36, 1.45, -1.45], ["As", 1.34, -1.47, -1.47], ["As", 1.34, 1.47, 1.48], ["Al", 0.05, -2.94, 2.95], ["Al", 0.03, 2.94, -2.96], ["In", 2.97, 2.95, -0.04], ["Al", -0.05, -2.95, -2.96], ["In", 2.97, -2.96, 0.03], ["In", -2.97, -2.96, -0.05], ["Al", -0.04, 2.96, 2.98], ["In", 2.97, -0.03, 2.97], ["In", -2.99, 2.95, 0.04], ["In", -2.98, 0.04, 2.97], ["In", 2.97, 0.03, -2.99], ["In", -2.99, -0.04, -2.97]], "0": [["As", 1.36, -1.51, -1.51], ["As", -1.36, -1.51, 1.5], ["As", -1.36, 1.51, -1.52], ["As", 1.37, 1.52, 1.52], ["In", -2.96, 2.96, 0.0], ["In", -2.96, 0.01, 2.96], ["In", 2.96, -2.96, 0.01], ["In", -2.96, -2.97, -0.02], ["In", 2.97, 2.96, -0.02], ["In", 2.96, 0.01, -2.97], ["In", 2.96, 0.01, 2.97], ["Al", 0.02, -2.96, 2.98], ["In", -2.97, 0.0, -2.98], ["Al", -0.02, -2.96, -2.99], ["Al", -0.01, 2.98, 2.98], ["Al", 0.02, 2.98, -2.98]]}}}, "notes": {"on all the methods": ["Charges from +2 to −2 were calculated, in a supercell of 48 atoms whose images lie 10.3 Å apart. There, at one mean-value k-point, away from Γ, VASP relaxed 48 defect structures with PBEsol, and then, with r²SCAN+rVV10, the best at each charge that the defect held. A relaxation stops, often at its first step in the second functional, once it is predicted to gain under 4 meV more in the first or 8 meV in the second (16 after its first step), and that gain is counted. One that runs out of steps may have up to 50 meV left. The size correction (after Kumagai and Oba) uses a static permittivity of 13.6. Of the structures in PBEsol, 24 began from random distortions, at charges of +2, +1, 0 and −1. Where PBEsol left other forms near the best there, the lowest few were relaxed in r²SCAN+rVV10 too. Last, four in PBEsol began from the best structure of a nearby charge. That stage found no clearly lower state that is counted.", "Only the nearest neighbours are listed, so longer bonds may be left out.", "Every value leaves out spin–orbit coupling, which in r²SCAN+rVV10 narrows the host's gap by 0.10 eV (14%).", "The host was relaxed with its symmetry kept. On a coarser k-mesh that both codes took, VASP's gap with the supercell's PAW files differs from our DFT code's in HSE06 by −0.013 eV (−1.3%), and in DD-RSH-CAM by −0.074 eV (−6.4%). The conduction-band bottom is set by our DFT code's gap, so depths below it from VASP's cells would change by as much against VASP's own.", "DD-RSH-CAM's share of exact exchange comes from the electronic permittivity in r²SCAN, and wasn't made self-consistent. Fitted to the screening in the random-phase approximation on r²SCAN's bands, its inverse range is 1.17 Å⁻¹.", "The search can still miss a lower structure. In 91 settled defects of a random sample, twelve further random starting structures at each charge that they held lowered the least energy at some Fermi level by over 0.1 eV in 11, in r²SCAN's first supercell. The median of those falls was 0.4 eV (17% of the gap), and the largest 1.9 eV. Counting unstable charges too, 27 of 424 states fell by over 0.1 eV. This record's values include no such further random structures.", "To scale any error here, 0.1 eV is 9.6% of this crystal's gap in HSE06. The tests and other runs of ours that the methods' notes cite mostly used earlier builds of the programs."], "on r²SCAN+rVV10": ["Aligned by the mean electrostatic potential, HSE06's valence-band top lies 0.17 eV below r²SCAN+rVV10's, and its conduction-band bottom 0.13 eV above r²SCAN+rVV10's, whose gap is 0.74 eV with the supercell's settings. Unless it is said below, a deep level stays put while those edges move, so its depth changes by that edge's shift.", "With r²SCAN+rVV10, VASP also relaxed the states that are stable or nearly so in a larger supercell, of 96 atoms whose images lie 14.6 Å apart, and corrected them likewise. That changed their energies by +0.07 eV at +2, 0.00 eV at +1 and −0.05 eV at 0. In that cell they and the perfect crystal were last relaxed with four k-points in place of one, which by itself changed their energies by up to 0.07 eV. The results include those changes, while the structures and the relaxation that follows a capture are the first cell's. Any other charge takes the change of the nearest one that was repeated. Counting from the valence-band top, the first cell alone gave (+2/+1) at 0.65 eV; (+1/0) at 0.93 eV.", "No negative state was found to be stable in the gap (though the crossing (0/−1) lies only 0.42 eV inside the conduction band).", "At a charge of +2, it has 4 As at 2.38 Å, where In had 4 As at 2.63 Å. At a charge of +1, with one unpaired electron and 75% of the atoms' spin on one P and four As, it has 4 As at 2.44 to 2.48 Å, where In had 4 As at 2.63 Å. At a charge of 0, it has 4 As at 2.54 Å, where In had 4 As at 2.63 Å.", "These energies put the crystal 8 meV per atom above its competing phases of other formulas, which is within the functional's error, so it is taken as level with them, which narrows the chemical potentials' range or fixes them.", "At a charge of +1 the defect can capture a hole from the valence-band top, which frees 0.58 eV. The atoms then move, by 2.7 amu^½ Å in mass-weighted distance, and give 0.19 eV to phonons, so the emission peaks at 0.39 eV. Of that relaxation, 0.03 eV is the correction for the cell's size, mostly for the ions' polarisation beyond it. The motion and its forces are only those within the cell. By the forces that set off that motion, the phonons' mean energy is 24 meV, and so the Huang–Rhys factor is 8.0. That makes the band 0.16 eV wide at half its height in the cold, and 0.24 eV at 300 K. The two states' parabolas cross 0.20 eV up, which is the classical barrier to capture without light. Any error in HSE06's gap passes into these energies. Stiff modes rule the phonons' mean energy, so the Huang–Rhys factor is a lower bound. In our tests of an earlier version of this method in GaN, emission peaks were 0.15 to 0.9 eV too low, or 4 to 26% of its gap.", "With the Fermi level at the valence-band top, the formation energy is 5.39 eV at a charge of −2. By these runs that charge is never stable, and in a larger cell the defect may not keep it.", "The chemical potentials rest on energies at 0 K in r²SCAN+rVV10, by our DFT code, of the elements, the host and any competing phases, each relaxed within its symmetry and searched for lower magnetic states in small cells. Those phases were picked from lists of known and predicted crystals by earlier calculations and learned potentials' estimates, so one may have been missed. Unmeasured cells that seem to be only the host with a little of the guest weren't counted."], "on HSE06": ["Our DFT code then relaxed the perfect cell and six of the defect's structures in HSE06, on the same lattice but without dispersion forces. The perfect cell's atoms hardly moved. The valence-band top and the gap of 1.04 eV are HSE06's by our DFT code for the crystal's own cell, whose atoms were relaxed likewise, but on a k-mesh and with its symmetry kept. That hardly changed the gap.", "At each structure's end our DFT code searched for a lower electronic state, with the net spin free. The atoms were held in that search, so it can miss a state that is lower only once they have moved. For the states that count it found none more than 0.03 eV lower.", "With r²SCAN+rVV10, VASP also relaxed the states that are stable or nearly so in a larger supercell, of 96 atoms whose images lie 14.6 Å apart, and corrected them likewise. That changed their energies by +0.07 eV at +2, 0.00 eV at +1 and −0.05 eV at 0. In that cell they and the perfect crystal were last relaxed with four k-points in place of one, which by itself changed their energies by up to 0.07 eV. HSE06 wasn't run in that cell, and its energies at those charges are given the same changes. Any other charge takes the change of the nearest one that was repeated.", "As the Fermi level rises through the gap, the defect's charge goes from +2 to +1, then 0. (+2/+1) lies 0.70 eV above the valence-band top and 0.34 eV below the conduction-band bottom. (+1/0) lies 0.95 eV above the valence-band top and 0.09 eV below the conduction-band bottom. No negative state was found to be stable in the gap (though the crossing (0/−1) lies only 0.47 eV inside the conduction band).", "Counting from the valence-band top, the study from r²SCAN+rVV10's energies, in the same gap, has (+2/+1) at 0.58 eV; (+1/0) at 0.87 eV.", "At a charge of +2, it has 4 As at 2.38 Å, where In had 4 As at 2.63 Å. At a charge of +1, with one unpaired electron and 64% of the atoms' spin on four As and one P, it has 4 As at 2.44 to 2.48 Å, where In had 4 As at 2.63 Å. At a charge of 0, it has 4 As at 2.54 Å, where In had 4 As at 2.63 Å.", "The defect's own relaxation in HSE06 gained 0.01 eV at +2, 0.00 eV at +1, 0.00 eV at 0, 0.01 eV at −1 and 0.02 eV at −2.", "At a charge of +1 the defect can capture a hole from the valence-band top, which frees 0.70 eV. The atoms then move, by 2.4 amu^½ Å in mass-weighted distance, and give 0.23 eV to phonons, so the emission peaks at 0.47 eV. Of that relaxation, 0.04 eV is the correction for the cell's size, mostly for the ions' polarisation beyond it. The motion and its forces are only those within the cell. By the forces that set off that motion, the phonons' mean energy is 24 meV, and so the Huang–Rhys factor is 9.6. That makes the band 0.18 eV wide at half its height in the cold, and 0.27 eV at 300 K. The two states' parabolas cross 0.23 eV up, which is the classical barrier to capture without light. Any error in HSE06's gap passes into these energies. Stiff modes rule the phonons' mean energy, so the Huang–Rhys factor is a lower bound. This hybrid's light, as it's calculated here, wasn't checked against measurement."], "on DD-RSH-CAM": ["Our DFT code then relaxed the perfect cell and six of the defect's structures in DD-RSH-CAM, on the same lattice but without dispersion forces. The perfect cell's atoms hardly moved. The valence-band top and the gap of 1.15 eV are DD-RSH-CAM's by our DFT code for the crystal's own cell, whose atoms were relaxed likewise, but on a k-mesh and with its symmetry kept. That hardly changed the gap. DD-RSH-CAM's share of exact exchange falls from 100% at short range to 9% at long range, which is the inverse of the crystal's electronic permittivity, and is half way between at 0.4 Å.", "At each structure's end our DFT code searched for a lower electronic state, with the net spin free. The atoms were held in that search, so it can miss a state that is lower only once they have moved. For the states that count it found none more than 0.03 eV lower.", "With r²SCAN+rVV10, VASP also relaxed the states that are stable or nearly so in a larger supercell, of 96 atoms whose images lie 14.6 Å apart, and corrected them likewise. That changed their energies by +0.07 eV at +2, 0.00 eV at +1 and −0.05 eV at 0. In that cell they and the perfect crystal were last relaxed with four k-points in place of one, which by itself changed their energies by up to 0.07 eV. DD-RSH-CAM wasn't run in that cell, and its energies at those charges are given the same changes. Any other charge takes the change of the nearest one that was repeated.", "As the Fermi level rises through the gap, the defect's charge goes from +2 to +1, then 0. (+2/+1) lies 0.71 eV above the valence-band top and 0.45 eV below the conduction-band bottom. (+1/0) lies 0.97 eV above the valence-band top and 0.19 eV below the conduction-band bottom. No negative state was found to be stable in the gap (though the crossing (0/−1) lies only 0.40 eV inside the conduction band).", "Counting from the valence-band top, the study from r²SCAN+rVV10's energies, in HSE06's gap of 1.0 eV, has (+2/+1) at 0.58 eV; (+1/0) at 0.87 eV. That puts (+2/+1) 0.46 eV and (+1/0) 0.17 eV below HSE06's conduction-band bottom.", "At a charge of +2, it has 4 As at 2.38 Å, where In had 4 As at 2.63 Å. At a charge of +1, with one unpaired electron and 64% of the atoms' spin on four As and one P, it has 4 As at 2.44 to 2.48 Å, where In had 4 As at 2.63 Å. At a charge of 0, it has 4 As at 2.54 Å, where In had 4 As at 2.63 Å.", "The defect's own relaxation in DD-RSH-CAM gained 0.01 eV at +2, 0.00 eV at +1, 0.00 eV at 0, 0.01 eV at −1 and 0.01 eV at −2.", "At a charge of +1 the defect can capture a hole from the valence-band top, which frees 0.71 eV. The atoms then move, by 2.5 amu^½ Å in mass-weighted distance, and give 0.24 eV to phonons, so the emission peaks at 0.47 eV. Of that relaxation, 0.04 eV is the correction for the cell's size, mostly for the ions' polarisation beyond it. The motion and its forces are only those within the cell. By the forces that set off that motion, the phonons' mean energy is 24 meV, and so the Huang–Rhys factor is 10. That makes the band 0.18 eV wide at half its height in the cold, and 0.27 eV at 300 K. The two states' parabolas cross 0.23 eV up, which is the classical barrier to capture without light. Any error in DD-RSH-CAM's gap passes into these energies. Stiff modes rule the phonons' mean energy, so the Huang–Rhys factor is a lower bound. This hybrid's light, as it's calculated here, wasn't checked against measurement."]}, "run_times": ["HSE06 single point, with a search for lower states, in our DFT code, 2 runs (48 atoms): 107 to 138 s each on 8 vCPUs (AMD EPYC, Intel Xeon).", "HSE06 relaxation, with a search for lower states, in our DFT code, 7 runs (48 atoms): 60 to 979 s each on 8 vCPUs (AMD EPYC, Intel Xeon).", "HSE06 band edges of the host in our DFT code (8 atoms): 7 s on 16 vCPUs (AMD EPYC).", "HSE06 relaxation of the host's own cell in our DFT code (8 atoms): 22 s on 8 vCPUs (Intel Xeon).", "HSE06 band edges of the host in our DFT code (8 atoms): 18 s on 8 vCPUs (AMD EPYC).", "DD-RSH-CAM single point, with a search for lower states, in our DFT code, 2 runs (48 atoms): 111 to 179 s each on 8 vCPUs (AMD EPYC, Intel Xeon).", "DD-RSH-CAM relaxation, with a search for lower states, in our DFT code, 7 runs (48 atoms): 82 to 735 s each on 8 vCPUs (AMD EPYC, Intel Xeon).", "DD-RSH-CAM band edges of the host in our DFT code (8 atoms): 8 s on 16 vCPUs (AMD EPYC).", "DD-RSH-CAM relaxation of the host's own cell in our DFT code (8 atoms): 57 s on 8 vCPUs (Intel Xeon).", "DD-RSH-CAM band edges of the host in our DFT code (8 atoms): 63 s on 8 vCPUs (Intel Xeon).", "HSE06 single point of a reference in our DFT code, 2 runs (1 to 4 atoms): 9 to 15 s each on 8 vCPUs (AMD EPYC).", "r²SCAN+rVV10 single point, with a search for lower states, in our DFT code, 4 runs (48 atoms): 31 to 149 s each on 8 vCPUs (AMD EPYC, Intel Xeon).", "r²SCAN+rVV10 single point of a reference in our DFT code, 2 runs (1 to 4 atoms): 3 to 6 s each on 8 vCPUs (AMD EPYC, Intel Xeon).", "G₀W₀ of the host in our DFT code (8 atoms): 101 s on 16 vCPUs (Intel Xeon).", "G₀W₀ of a doped supercell in our DFT code, 2 runs (48 atoms): 301 to 349 s each on 16 vCPUs (Intel Xeon)."]}